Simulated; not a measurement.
{"formula": "Sc2CoNiAl", "space_group": "Imm2", "property": "electric field gradients and quadrupole couplings", "method": {"name": "r²SCAN", "program": "our DFT code", "known_error": "In our tests on 74 crystals, 83 quadrupole couplings of various elements lay typically 10% from the measured ones, and within 25% four times in five, though small ones can be far off."}, "notes": ["The gradients are for atoms at rest. Vzz is the tensor's principal value of largest size. A coupling is the size of eQVzz/h, for the isotope's tabulated quadrupole moment Q (Stone, IAEA, INDC(NDS)-0833, 2021).", "The gradient at Ni is less sure than the known error says. In our repeats of gradients over 0.3 × 10²¹ V/m² that passed our other checks, our DFT code's and VASP's sizes differed by over a quarter at 17 of 48 sites of Ni and 12 of 44 of Ir, against 4% of all others.", "The remaining notes are on the crystal's structure and ground state.", "r²SCAN puts the magnetic metals Cr, Fe and Co too low in energy beside many of their compounds, so one that has been made can seem unstable, most of all where that element is among its competing phases."], "caution": "Some of these results are doubtful; see the notes after them.", "structure": {"cell": {"a": 4.01, "b": 7.58, "c": 5.202}, "sites": [["Sc", "4d", 0, 0.2966, 0], ["Co", "2a", 0, 0, 0.2767], ["Ni", "2a", 0, 0, 0.7339], ["Al", "2b", 0, 0.5, 0.5076]], "relaxed_in": "r²SCAN", "starting_structure": "a calculated one from the Open Quantum Materials Database"}, "values": {"sites": {"Sc": {"Vzz_1e21_V_per_m2": -2.18, "asymmetry": 0.58, "isotope": "45Sc", "quadrupole_coupling_size_MHz": 11.6, "highest_NQR_line_MHz": 2.4}, "Co": {"Vzz_1e21_V_per_m2": 3.89, "asymmetry": 0.6, "isotope": "59Co", "quadrupole_coupling_size_MHz": 39.5, "highest_NQR_line_MHz": 8.14}, "Ni": {"Vzz_1e21_V_per_m2": 5.57, "asymmetry": 0.49, "isotope": "61Ni", "quadrupole_coupling_size_MHz": 21.8, "highest_NQR_line_MHz": 11.3}, "Al": {"Vzz_1e21_V_per_m2": 3.83, "asymmetry": 0.54, "Vzz_axis": "along b", "isotope": "27Al", "quadrupole_coupling_size_MHz": 13.6, "highest_NQR_line_MHz": 3.87}}}, "ground_state": {"method": "r²SCAN", "program": "our DFT code", "energy_above_hull_meV_per_atom": 32, "magnetic_order": "none"}, "notes_on_the_results": {"notes": ["By Löwdin's projections, Al's p orbital along the axis of Vzz holds 0.87 electrons, and the two across it 0.96 each on average. These counts move charge from anions to cations, so they compare only between sites with like neighbours, and to about 0.03 electron. In our tests an imbalance of under 0.2 electron followed the gradient poorly.", "At Sc, Co and Ni, a coarser mesh of k-points may change the gradient by up to a quarter, or by 0.04 × 10²¹ V/m² where it is small."]}, "run_times": {"this_property": ["Our DFT code, r²SCAN single point with electric field gradients (5 atoms, 5,120 k-points): 24 s on 16 vCPUs (AMD EPYC).", "Our DFT code, r²SCAN single point with electric field gradients (5 atoms, 2,592 k-points): 35 s on 4 vCPUs (AMD EPYC).", "Our DFT code, r²SCAN single point (5 atoms, 1,152 k-points): 23 s on 4 vCPUs (AMD EPYC).", "Together these used 10 vCPU-minutes."]}}